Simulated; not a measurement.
{"formula": "NaPbCuF6", "space_group": "P312", "property": "effective masses", "method": {"name": "r²SCAN without spin–orbit coupling or phonons, as the bare bands' conductivity masses, averaged over each edge's carriers at 300 K", "program": "The DFT code and BoltzTraP2 26.3.1"}, "notes": ["A carrier's mass is the harmonic mean over directions.", "The distance to the next band is the least at one k-point, among the states within 0.1 eV of the edge.", "The masses are averaged over magnetic domains.", "Spin–orbit coupling on its heavy atoms can change the masses markedly.", "The moments are held in their order, which a real crystal may have lost at 300 K. Another order, even of nearly the same energy, can halve or double a heavy mass.", "The remaining notes are on the crystal's structure and ground state.", "A non-collinear magnetic order, of which none was calculated, may be lower.", "r²SCAN can choose the wrong magnetic order, or give one to a crystal that really has none."], "caution": "Some of these results are doubtful; see the notes after them.", "structure": {"cell": {"a": 5.468, "c": 5.046}, "sites": [["Na", "1a", 0, 0, 0], ["Pb", "1d", "1/3", "2/3", 0.5], ["Cu", "1e", "2/3", "1/3", 0], ["F", "6l", 0.3802, 0.0484, 0.7849]], "relaxed_in": "r²SCAN", "starting_structure": "a calculated one from the Alexandria database"}, "values": {"electron_mass_mₑ": 5.6, "electron_masses_by_direction_mₑ": {"in the ab plane": 6.5, "along c": 4.4}, "electron_density_of_states_mass_mₑ": 8.0, "effective_density_of_conduction_states_at_300_K_per_cm3": 5.7e+20, "distance_to_the_next_conduction_band_of_its_spin_eV": 0.08, "hole_mass_mₑ": 2.0, "hole_masses_by_direction_mₑ": {"in the ab plane": 2.7, "along c": 1.3}, "hole_density_of_states_mass_mₑ": 5.5, "effective_density_of_valence_states_at_300_K_per_cm3": 3.2e+20, "distance_to_the_next_valence_band_of_its_spin_eV": 0.07}, "ground_state": {"method": "r²SCAN", "program": "dft", "energy_above_hull_meV_per_atom": 31, "magnetic_order": "antiferromagnetic"}, "notes_on_the_results": {"notes": ["The gap of these bands, 1.15 eV, is well under HSE06's, 2.31, but HSE06 can overstate the gaps of such compounds, so either may be the nearer.", "The magnetic cell is twice as large as the crystal's primitive cell. That folds the bands, so the next band can be the same one, brought from another wavevector.", "The remaining notes are on the crystal's structure and ground state.", "Without a U, the gap in r²SCAN of a compound with moments on an open d shell can be several times too narrow."], "on_the_method": {"known_error": "We have no test on magnets or on bands as narrow as its electrons', whose masses depend strongly on the functional, and whose real carriers often hop as small polarons."}}, "run_times": {"this_property": ["r²SCAN single point with band energies, 6 runs (18 atoms, 192 k-points, spin-polarised): from 18 s (bands at 72 k-points) to 3.0 min (bands at 320 k-points) on 16 vCPUs, summing to 6.7 min.", "BoltzTraP2, band interpolation and Boltzmann transport (18 atoms, 8 bands, 577 irreducible k-points): 10 s on 4 vCPUs (AMD EPYC).", "Together these used 1.8 vCPU-hours."]}}